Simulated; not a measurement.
{"formula": "Nb2MoO6", "space_group": "C2/m", "property": "refractive index and optical absorption", "method": {"name": "r²SCAN+U by independent particles, moved to HSE06's gap, without excitons, local fields, phonons or spin–orbit coupling", "program": "dft", "known_error": "We have no test on magnets, and in our tests on 54 other crystals with direct gaps over 1.2 eV, it missed the refractive index measured below the gap by 3% on average."}, "notes": ["Those differ slightly, which adds to the error of any difference between the runs, and can by itself fail a check.", "The onsets share the error of HSE06's gap. In our one test on a magnet of a 4d or 5d metal HSE06's gap was about 2 eV wider than the measured one, and in 44 magnetic insulators of 3d metals it missed by 0.7 eV on average.", "The remaining notes are on the crystal's structure and ground state.", "The gap in r²SCAN+U may be too narrow, but a U on Mo or W can also open a gap in a crystal that is really a metal.", "r²SCAN+U can choose the wrong magnetic order, or give one to a crystal that really has none."], "caution": "Some of these results are doubtful; see the notes after them.", "structure": {"cell": {"a": 15.665, "b": 3.231, "c": 4.005, "beta": 104.56}, "sites": [["Nb", "4i", 0.3292, 0, 0.3425], ["Mo", "2a", 0, 0, 0], ["O", "4i", 0.1139, 0, 0.8097], ["O", "4i", 0.2671, 0, 0.754], ["O", "4i", 0.4355, 0, 0.7101]], "relaxed_in": "r²SCAN+U (U = 2.7 eV on Mo)", "starting_structure": "a calculated one from the Alexandria database"}, "values": {"refractive_index_at_long_wavelengths": 3.49, "electronic_permittivity": 12.2, "refractive_index_at_589_nm": 2.62, "refractive_index_at_589_nm_by_polarisation": {"at 3° from b": 2.22, "at 22° from c": 2.68, "at 36° from a": 3.12}, "birefringence_at_long_wavelengths": 1.528, "birefringence_at_589_nm": 0.899, "abbe_number": null, "onset_of_direct_absorption_at_1_per_μm_eV": 0.81, "onset_above_band_gap_eV": 0.11, "onset_of_direct_absorption_at_10_per_μm_eV": 0.92, "direct_absorption_at_589_nm_per_μm": 14, "efficiency_of_an_ideal_solar_cell_0.5_μm_thick_by_direct_absorption_percent": 20.7}, "ground_state": {"method": "r²SCAN+U", "program": "dft", "energy_above_hull_meV_per_atom": 85, "magnetic_order": "ferrimagnetic"}, "notes_on_the_results": {"notes": ["Every transition is moved up by 0.58 eV, which makes the least direct gap 0.79 eV, as in HSE06. The band gap in HSE06 is 0.69 eV, and without phonons nothing is absorbed between the two.", "The transition across r²SCAN+U's least direct gap is forbidden or nearly so: its Kane energy 2|p|²/m is under 0.01 eV. No transition at that point up to 3.0 eV higher has a mean Kane energy of 1 eV.", "The polarisations' onsets lie close together: their spread, from where one reaches 1 per μm to where all do, is 0.07 eV.", "Up to 8 eV, the mean ε₂, smoothed, has peaks of 16 at 1.1 eV and 4.0 at 2.7 eV.", "Light of 589 nm lies above the direct gap, so the index there is the real part of a complex one, which we haven't tested and which can change fast with the wavelength. The mean index rises by 0.1687 from 656 to 486 nm, for an Abbe number of 9.6, which doesn't count, since the crystal absorbs at or near those wavelengths.", "Sunlight (AM1.5G) offers 60.8 mA/cm² above the band gap of 0.69 eV, of which a film 500 nm thick on a mirror, with no reflection at its front, absorbs 54.1 by direct transitions. With only the radiative loss of a perfect absorber with that gap, a film's efficiency would be 20.7%. That is as uncertain as the absorption near the edge.", "The shift exceeds the gap that it corrects, so the strength of the absorption near the edge is uncertain. Where that absorption is strong, the index is uncertain too, even at long wavelengths. In a magnet one shift for all transitions is crude, and those within an ion's own shell, which colour many such crystals, are missing. Its magnetic order, with its orbitals, has less symmetry than the given structure, and so adds to any difference between polarisations. Domains, or warmth, would average that part out.", "HSE06 can hold up moments and open a false gap in a compound of a 4d or 5d metal that is really a metal, as many ruthenates and molybdates are.", "The remaining notes are on the crystal's structure and ground state.", "The lowest calculated mixture of competing phases rests on the fitted energy of Mo, with which that metal's compounds are usually off by 0.1 eV for each of its atoms, and seldom by over 0.3. Alloys and other metal-rich compounds of Mo are left out in r²SCAN+U, and one of them might lower the mixture.", "A distortion to a lower symmetry shifts atoms by up to 0.08 Å, which is averaged out in the structure that is given.", "A U works against bonds between atoms of Mo or W, and favours moments in their place: in our tests with r²SCAN, it removed the pairs of MoO₂'s measured structure, and took the real La₂Mo₂O₇ from 9 to 67 meV per atom above the hull. Here such atoms have moments and lie near enough to bond, so those moments, the structure and any gap may be false, and the crystal may seem more stable than it is."]}, "run_times": {"this_property": ["HSE06 single point with band energies, 3 runs (36 atoms, 3×3×3 k-mesh, spin-polarised): from 3.8 min (bands at 14 k-points) to 4.3 min (bands at 15 k-points) on 16 vCPUs (AMD EPYC), summing to 12 min.", "PBEsol+U single point, 2 runs (36 atoms, 8 k-points, spin-polarised): 13 to 17 s each on 4 vCPUs (AMD EPYC).", "PBEsol+U search for the lowest filling of the orbitals (36 atoms, 8 k-points, spin-polarised, light settings): 4.6 min on 4 vCPUs (AMD EPYC).", "HSE06 single point with band energies (36 atoms, 3×3×3 k-mesh, bands at 12 k-points, spin-polarised): 27 min on 16 vCPUs (AMD EPYC).", "r²SCAN+U single point with independent-particle optics, 2 runs (36 atoms, 120 k-points, spin-polarised): 3.3 min (1 k-point for the optics, 101 empty bands) and 97 min (152 empty bands) on 16 vCPUs (AMD EPYC).", "Together these used 38 vCPU-hours."]}}